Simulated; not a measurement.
{"formula": "CsOs(PO4)2", "space_group": "P-3", "property": "relaxed structure and formation energy", "method": {"name": "r²SCAN", "program": "dft", "known_error": "On oxides and halides in our tests, it missed measured formation enthalpies by 0.07 eV per atom and volumes by 1% on average. Its competing phases and elements may have used any of our builds. Put on one zero, their energies agreed within 0.13 meV per atom in nine of ten, but about one magnetic run in fifty ended in another state."}, "notes": ["A learned potential took the relaxation's first steps, and DFT finished it. No distortion of lower symmetry was looked for, except any that an order of spins or orbitals brings, so the crystal may be unstable against one.", "The values with spin–orbit coupling rest on a further run, with no atom moved and the spins started along c. All the others leave it out.", "The hull is built from a list of measured and predicted phases of these elements, in the same method. Most of those were relaxed by a learned potential and then loosely by DFT, which in a few left the potential's cell as it was.", "In our tests the cohesive energies of 22 transition metals missed by 0.4 eV per atom on average, and a compound carries its elements' errors in proportion.", "A label such as O1 counts that element's sites, in the structure's order.", "The formation energy is relative to bcc Cs, hcp Os, black P (measured enthalpies usually start from red P or else from white P, which lies higher) and O₂ molecules.", "Our list of phases has no other structure of this formula, so none was compared.", "Its gap is called direct or indirect in the zone of the magnetic cell, which is twice as large as the crystal's primitive cell and folds its bands.", "With spin–orbit coupling a gap in r²SCAN is usually too narrow, so it needn't be nearer the real one than the gap without.", "The magnetic orders were compared without spin–orbit coupling, which is strong on Os, and can change which is lowest.", "r²SCAN can choose the wrong magnetic order, or give one to a crystal that really has none."], "caution": "Some of these results are doubtful; see the notes after them.", "values": {"formation_energy_eV_per_atom": -2.017, "energy_above_hull_meV_per_atom": 0, "cohesive_energy_eV_per_atom": 5.21, "band_gap_eV": 1.07, "gap_is_direct": false, "least_direct_gap_eV": 1.2, "density_g_per_cm3": 4.52, "volume_Å3_per_atom": 15.7, "magnetic_order": "antiferromagnetic", "kind_of_order_is_decided_in_this_method": true, "net_moment_μB_per_formula_unit": 0.0, "formation_energy_with_spin_orbit_eV_per_atom": -2.02, "band_gap_with_spin_orbit_eV": 0.94, "dimensions_of_bonding": 3, "is_polar": false, "nearest_neighbours_Å": {"P–O": 1.48, "Os–O": 1.94, "Cs–O": 3.14}, "neighbours": {"Cs": "6 O at 3.14 Å [CsO₆ octahedron, angles 78 to 102°; 6 more O at 3.79 Å]", "Os": "6 O at 1.94 Å [OsO₆ octahedron]", "P": "4 O (1 at 1.48 and 3 at 1.56 Å)", "O1": "1 P at 1.48 Å and 3 Cs at 3.14 Å", "O2": "1 P at 1.56 Å and 1 Os at 1.94 Å (P–O–Os 140°)"}, "lowest_mixture_of_other_formulas": [{"formula": "OsPO5", "space_group": "C2/c", "share_of_atoms": 0.583, "formation_energy_eV_per_atom": -1.697, "structure_is_by_analogy": true}, {"formula": "CsPO3", "space_group": "P2_1/c", "share_of_atoms": 0.417, "formation_energy_eV_per_atom": -2.452, "structure_is_from": "the Materials Project"}], "energy_above_that_mixture_meV_per_atom": -6}, "structure": {"cell": {"a": 4.87, "c": 9.174}, "sites": [["Cs", "1a", 0, 0, 0], ["Os", "1b", 0, 0, 0.5], ["P", "2d", "1/3", "2/3", 0.3138], ["O", "2d", "1/3", "2/3", 0.1524], ["O", "6g", 0.0598, 0.3491, 0.3763]], "relaxed_in": "r²SCAN", "before_relaxation": {"source": "a calculated one, made by putting other elements into a structure from the Materials Project or the Crystallography Open Database and relaxing it with the learned potential PET-OMat", "space_group": "P-3", "cell": {"a": 4.945, "c": 9.325}, "sites": [["Cs", "1a", 0, 0, 0], ["Os", "1b", 0, 0, 0.5], ["P", "2d", "1/3", "2/3", 0.3154], ["O", "2d", "1/3", "2/3", 0.1548], ["O", "6g", 0.0647, 0.3494, 0.3769]]}}, "notes_on_the_results": {"notes": ["Through its 6 O, Os shares corners with 6 P. Through its 4 O, P shares corners with 3 Os. That count leaves out Cs.", "The relaxed crystal is itself among the listed phases, one from our own calculations.", "A non-collinear magnetic order, of which none was calculated, is likely to be lower.", "In its magnetic order, a distortion shifts atoms by up to 0.01 Å, which is averaged out in the structure that is given.", "Without a U, the gap in r²SCAN of a compound with moments on an open d shell can be several times too narrow."]}, "run_times": {"relaxation_and_ground_state": ["r²SCAN single point, 4 runs (12 atoms): from 11 s (150 k-points, light settings) to 21 s (144 k-points, spin-polarised, light settings) on 4 vCPUs (Intel Xeon), summing to 61 s.", "r²SCAN single point, 6 runs (spin-polarised): from 6 s (24 atoms, 75 k-points, light settings) to 18 s (24 atoms, 128 k-points) on 16 vCPUs, summing to 71 s.", "r²SCAN relaxation, 2 runs (spin-polarised): 13 s (24 atoms, 36 k-points, 6 steps) and 17 s (12 atoms, 150 k-points, 7 steps) on 16 vCPUs.", "r²SCAN single point with band energies, 4 runs (24 atoms, spin-polarised): from 8 s (16 k-points, bands at 11 k-points) to 62 s (128 k-points, bands at 30 k-points) on 16 vCPUs, summing to 2.3 min.", "r²SCAN+SOC single point with band energies, 2 runs (24 atoms, 16 k-points): 18 s (bands at 11 k-points) and 27 s (with a search for the band edges over many further k-points) on 16 vCPUs (AMD EPYC).", "Together these used 80 vCPU-minutes."]}}